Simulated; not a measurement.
{"reaction": "PtBr → Pt + Br", "what": "Loss of Br from platinum monobromide as a radical, in the gas", "about": "Each species is calculated as one uncharged molecule in vacuum, in its lowest form found, whatever its form in a real solid, liquid or vapour. Molecules are chosen to fill series, and some have never been made.", "series": ["Loss of Br from MBr as a radical, in the gas", "Loss of X from PtX as a radical, in the gas", "Loss of Br from PtBrₙ as a radical, in the gas"], "method": {"program": "The DFT code, in Gaussian basis sets, with all electrons and scalar relativity (X2C).", "structures": "Shapes, conformers and spins were searched with the learned potential OrbMol-v2. The lowest few of each spin were then relaxed in PBE0-D3(BJ), which also gave the harmonic vibrations. That used x2c-TZVPPall on C and H, and the energies' basis on other atoms.", "energies": "Single points on those structures, each with a search for lower electronic states, in x2c-TZVPPall (quadruple zeta from K on) with added diffuse functions, and with no counterpoise correction. Open shells are unrestricted, and so is a singlet where that lowers it. Each species has the spin that is lowest in ωB97M-V, which is the main method. ωB97M(2) is a double hybrid. Its second-order term can fail badly for a partly filled d shell, above all in the first row.", "CCSD(T)": "On restricted Hartree–Fock orbitals, in x2c-TZVPPall, plus MP2's change on going to x2c-QZVPPall with added diffuse functions. Hf to Hg instead have cc-pwCVTZ-PP and cc-pwCVQZ-PP, with core potentials. The valence is correlated, with any shells just under it, and the rest is frozen. It isn't extrapolated to a complete basis. Where CCSD(T)'s reference wasn't Hartree–Fock's lowest determinant, both runs of MP2 kept that reference, by maximum overlap. ", "thermal_terms": "An ideal gas at 1 bar, of rigid rotors with PBE0-D3(BJ)'s unscaled harmonic vibrations. The entropy of modes under about 100 cm⁻¹ is damped by Grimme's formula. Only one conformer counts, so entropies and free energies of floppy molecules are rough. All the methods share these terms, and the spin–orbit shift.", "charges_and_bond_orders": "Intrinsic charges and spin populations come from the DFT code's own form of intrinsic atomic orbitals, and bond orders are Wiberg–Mayer indices in similar orbitals.", "spin_orbit_coupling": "Only degenerate radicals' first-order lowering is counted, from their PBE0 orbitals, or for a free atom from the DFT code's built-in PBE atom."}, "check_against_measurements": "This reaction counts as unchecked, as the check had too few cases like it. On 30 measured transition metals' bond enthalpies (nearly all to F, Cl or methyl, and none of them to Zr or Hf), ωB97M-V is off by a mean of 18 kJ/mol (4.8%), and passes the marks that were set beforehand.", "check_of_the_search": "Of 139 random reactions that were searched again, with 2.5 times the effort and other random starts, 0 of 263 species and 2 of 32 saddles came out over 4 kJ/mol lower. The largest fall in a barrier was 41 kJ/mol (13%). The reaction enthalpies moved by a mean of 0.1 kJ/mol (0.04%). That leaves out 1 whose repeat hadn't ended.", "doubts": ["PtBr has a degenerate ground state, whose spin–orbit lowering (about 24 kJ/mol to first order) is treated only roughly, and may be missed in part or wholly. Every method shares that error.", "Pt has a degenerate ground state, whose spin–orbit lowering (about 50 kJ/mol to first order) is treated only roughly, and may be missed in part or wholly. Every method shares that error.", "Some of these results are doubtful; see the notes after them."], "products_less_reactants": {"enthalpy_at_298_K_kJ_per_mol": {"ωB97M-V": 248.9, "PBE0-D3(BJ)": 259.6, "r²SCAN-D4": 281.6, "ωB97M(2)": 260.1, "CCSD(T)": 257.9}, "agreement": "The 5 values agree on its sign. They span 33 kJ/mol, or 13% of ωB97M-V's.", "its_parts_kJ_per_mol": {"ωB97M-V electronic energy": 289.4, "spin–orbit shift": -41.4, "PBE0-D3(BJ) zero-point energy": -1.6, "heating to 298 K": 2.5}, "PBE0-D3(BJ)_entropy_at_298_K_J_per_mol_K": 98, "ωB97M-V_Gibbs_energy_at_1_bar_kJ_per_mol": {"298 K": 220, "500 K": 199, "700 K": 179}, "D3(BJ)_dispersion's_part_of_PBE0's_value_kJ_per_mol": 3.7}, "the_broken_bond_in_PBE0-D3(BJ)": {"ligand": "Br", "distances_Å": {"Pt–Br": 2.266}, "bond_order": 1.18, "relaxed_force_constant_N_per_m": 254, "ligand's_intrinsic_charge_e": -0.21, "ligand's_Bader_charge_e": -0.19, "electronic_energy_to_part_the_unrelaxed_fragments_kJ_per_mol": 299, "their_relaxation_afterwards_kJ_per_mol": {"the rest": 0, "the ligand": 0}}, "ceilings_on_the_rate": {"method": "A rough ceiling, as no path was searched: the equilibrium constant, times the rate at which the two products would rejoin if every collision of hard spheres 5 Å across did so, and at most kT/h. A barrier to rejoining, a change of spin or the need to line up makes the real rate lower, perhaps by powers of ten. It's the forward rate alone, in the high-pressure limit, so a small molecule at a reactor's pressure can be far slower, and a surface far faster. The rates aren't checked against measurements, and an error of 10 kJ/mol changes one 8-fold at 300 °C. The methods share their entropies, whose error can be tenfold too, and isn't in the spread.", "200 °C": {"log10_of_the_rate_per_s": {"ωB97M-V": -12.6, "PBE0-D3(BJ)": -13.8, "r²SCAN-D4": -16.2, "ωB97M(2)": -13.9, "CCSD(T)": -13.6}, "spread_across_methods_in_powers_of_ten": 3.6, "in_ωB97M-V": {"set_by": "the products' parting", "ΔH_kJ_per_mol": 250, "log10_of_the_prefactor_of_exp(−ΔH/RT)_per_s": 15.0}}, "300 °C": {"log10_of_the_rate_per_s": {"ωB97M-V": -7.8, "PBE0-D3(BJ)": -8.8, "r²SCAN-D4": -10.8, "ωB97M(2)": -8.9, "CCSD(T)": -8.7}, "spread_across_methods_in_powers_of_ten": 3.0, "in_ωB97M-V": {"set_by": "the products' parting", "ΔH_kJ_per_mol": 250, "log10_of_the_prefactor_of_exp(−ΔH/RT)_per_s": 15.0}}, "400 °C": {"log10_of_the_rate_per_s": {"ωB97M-V": -4.5, "PBE0-D3(BJ)": -5.3, "r²SCAN-D4": -7.0, "ωB97M(2)": -5.4, "CCSD(T)": -5.2}, "spread_across_methods_in_powers_of_ten": 2.5, "in_ωB97M-V": {"set_by": "the products' parting", "ΔH_kJ_per_mol": 251, "log10_of_the_prefactor_of_exp(−ΔH/RT)_per_s": 15.0}}}, "species": [{"species": "PtBr", "name": "platinum monobromide", "formula": "BrPt", "spin": "doublet", "⟨S²⟩_in_ωB97M-V": 0.753, "spins_tried": ["doublet", "quartet"], "starts_relaxed": {"by the learned potential": 14, "by DFT, until clearly higher": 2}, "in_PBE0-D3(BJ)": {"bonds_to_the_centre": [{"ligand": "Br", "count": 1, "distances_Å": {"Pt–Br": 2.266}, "bond_order": 1.18, "relaxed_force_constant_N_per_m": 254, "ligand's_intrinsic_charge_e": -0.21}], "centre's_charge_e": {"intrinsic": 0.21, "Bader": 0.19}, "centre's_intrinsic_spin_population": 0.78, "dipole_moment_D": 2.44, "highest_filled_level_eV": -7.05, "orbital_gap_eV": 2.71, "zero_point_energy_kJ_per_mol": 1.6, "entropy_at_298_K_J_per_mol_K": 268, "strongest_harmonic_infrared_bands_[cm⁻¹,km/mol]": [[276, 10]], "atoms_Å": "Pt 0.000 0.000 0.000; Br -2.239 0.054 -0.348"}}, {"species": "Pt", "name": "platinum atom", "formula": "Pt", "spin": "triplet", "⟨S²⟩_in_ωB97M-V": 2.002, "spins_tried": ["singlet", "triplet"], "electronic_energies_of_other_low_spins_over_this_one_kJ_per_mol": {"broken-symmetry singlet (a mixture of spins, with ⟨S²⟩ = 0.64 in ωB97M-V)": {"ωB97M-V": 9.6, "PBE0-D3(BJ)": 20.0, "r²SCAN-D4": 14.2, "ωB97M(2)": 17.5}}, "in_PBE0-D3(BJ)": {"centre's_intrinsic_spin_population": 2.0, "dipole_moment_D": 0.0, "highest_filled_level_eV": -6.65, "orbital_gap_eV": 2.85, "zero_point_energy_kJ_per_mol": 0.0, "entropy_at_298_K_J_per_mol_K": 191, "atoms_Å": "Pt 0.000 0.000 0.000"}}, {"species": "Br", "name": "bromine atom", "formula": "Br", "smiles": "[Br]", "spin": "doublet", "⟨S²⟩_in_ωB97M-V": 0.752}], "notes_on_the_results": {"doubts": ["In ωB97M-V the broken-symmetry singlet (a mixture of spins, with ⟨S²⟩ = 0.64 in ωB97M-V) of Pt is only 10 kJ/mol higher, which is too little to be sure of its spin.", "The DFT code warned of PtBr in ωB97M-V (unstable start), so that method's value is less sure.", "The DFT code warned of PtBr in ωB97M(2) (unstable start), so that method's value is less sure.", "The DFT code warned of PtBr in r²SCAN-D4 (unstable start), so that method's value is less sure.", "The DFT code warned of PtBr in CCSD(T) (reference not lowest), so that method's value is less sure."]}, "run_times": ["search over shapes, conformers and spins, with the learned potential OrbMol-v2 (2 atoms): 11 s on 4 vCPUs (AMD EPYC).", "PBE0-D3(BJ) relaxations and vibrations, in the DFT code, 3 runs (1 to 2 atoms): 7 to 331 s each on 4 vCPUs (AMD EPYC, Intel Xeon).", "single points in four functionals, with PBE0's charges and bond orders, in the DFT code, 4 runs (1 to 2 atoms): 12 to 207 s each on 4 vCPUs (AMD EPYC, Intel Xeon).", "PBE0 single points without and with spin–orbit coupling, in the DFT code, 3 runs (1 to 2 atoms): 3 to 24 s each on 4 vCPUs (AMD EPYC).", "CCSD(T) in a triple-zeta basis, and MP2 in a quadruple-zeta one, in the DFT code, 2 runs (2 atoms): 71 to 98 s each on 8 vCPUs (AMD EPYC, Intel Xeon).", "CCSD(T) in a triple-zeta basis, and MP2 in a quadruple-zeta one, in the DFT code, 2 runs (1 atoms): 4 to 24 s each on 4 vCPUs (AMD EPYC).", "PBE0-D3(BJ) single points of the two unrelaxed fragments, in the DFT code (1 atoms): 10 s on 4 vCPUs (AMD EPYC)."]}